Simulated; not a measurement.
{"formula": "CuTi2S4", "space_group": "Fd-3m", "property": "Bader charges", "method": {"name": "r²SCAN, with Bader's analysis of the density", "program": "our DFT code", "known_error": "In our tests on over 100 crystals, our DFT code's and VASP's mean charges of an element differed by 0.01 e in the median, and by about 0.3 e at most, in perchlorates, where our DFT code's match a calculation with all the electrons."}, "notes": ["A Bader charge is not an oxidation state: in a salt it's usually smaller, and in an alloy it also counts how the atoms share the space.", "Our own script averages the atoms' charges, and gives any maximum of the density on a bond between two like atoms of a non-metal or metalloid to those atoms.", "Electrons between the atoms, as in an electride, count as an atom's unless the density has a maximum there.", "The remaining notes are on the crystal's structure and ground state.", "Without a U, r²SCAN can turn an insulating sulfide or selenide with moments into a metal, as r²SCAN did GaV₄S₈ in our tests, though most such metals had no gap in HSE06 either."], "caution": "The crystal's structure or ground state is in some doubt; see the notes after the results.", "structure": {"origin_choice": 2, "cell": {"a": 9.981}, "sites": [["Cu", "8a", 0.125, 0.125, 0.125], ["Ti", "16d", 0.5, 0.5, 0.5], ["S", "32e", 0.2547, 0.2547, 0.2547]], "relaxed_in": "r²SCAN", "starting_structure": "a measured one from the Crystallography Open Database"}, "values": {"mean_charges_e": {"Cu": 0.62, "Ti": 1.8, "S": -1.05}, "mean_basin_volumes_Å3": {"Cu": 13.2, "Ti": 9.2, "S": 23.2}}, "ground_state": {"method": "r²SCAN", "program": "our DFT code", "energy_above_hull_meV_per_atom": 0, "magnetic_order": "ferromagnetic"}, "notes_on_the_results": {"notes": ["The remaining notes are on the crystal's structure and ground state.", "Only estimates put some other structures of this formula higher, so one may still be lower. They rest partly on a stored DFT result in our DFT code's r²SCAN+rVV10, shifted by a fit to the scale of our DFT code's r²SCAN, and partly on a structure that a learned potential relaxed, and DFT didn't.", "DFT often gives a metal weak moments that the real one lacks, so this one's may not be real."]}, "run_times": {"this_property": ["Our DFT code, r²SCAN single point with Bader charges (14 atoms, 7×7×7 k-mesh, spin-polarised): 55 s on 4 vCPUs (AMD EPYC)."]}}